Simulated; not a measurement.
{"material": "amorphous SiO₂/largely crystalline HfO₂ with an oxide layer of 75% Ga and 25% W", "family": "dipole layers between amorphous silica and largely crystalline hafnia", "design": {"dopant": "W", "codopant": "Ga", "share": 75}, "added_cations_1e14_per_cm2": {"Ga": 5.44, "W": 1.81}, "method": "Learned potentials made this structure. NEP89 quenched the two films, and PET-MAD relaxed them, and then, with every mass set to 25 u, melted the middle of the stack at 5000 K, held it at 3200 K for 4.5 ps, cooled it to 1400 K in 9 ps and then to 100 K, and relaxed it. r²SCAN at 500 eV (PAW, Γ point, dipole correction) then relaxed it for up to 12 steps, towards 0.12 eV/Å. Atoms tagged 0 stayed where the potentials put them, and those tagged 2 moved as one body. The undoped stacks' and crystalline oxides' values were calculated beforehand in the DFT code, with the same PAW files. A threshold shift is the vacuum step of a blank, which is the same stack with a layer of HfO₂, less this stack's.", "check_against_measurements": "This method missed its check: for six elements, differences between mean shifts were 0.32 V off, where 0.25 was allowed and predicting no change gives 0.44. That supports a large change's direction, and not its size. The other quantities are unchecked. No measured shift was compared for Ga. No measured shift was compared for W.", "limits": "There is no silicon channel, gate metal or fixed charge, and the layer was put at the interface by hand. The potentials have no explicit long-range electrostatics. PET-MAD's energies favour large dipoles more than r²SCAN's do, so it probably exaggerates differences between layers. The slab's free faces can set its gap. The melt's height is fixed by an assumed volume for each oxide, which the added thickness mostly repeats.", "note": "This is one small glass. Its step scatters from glass to glass by 0.6 to 1.2 V, depending on the layer, so only the mean of many is a prediction. A state's shares are as the DFT code divides it among the atoms, and another division would give other shares.", "zero_of_the_shifts": "The blank only adds HfO₂ to HfO₂, which should shift nothing, yet its vacuum step lies 0.26 ± 0.05 V from that of the stack with no layer, for an unknown cause. So the zero of these shifts is unsure by about that much, and those from the blank were mostly more negative than the measured ones.", "threshold_shift_of_all_cells_V": {"mean": 0.185, "standard_error": 0.071, "cells": 127, "mean_from_the_stack_with_no_layer": 0.453}, "r2SCAN": {"vacuum_step_hafnia_less_silica_eV": -1.882, "slab_gap_eV": 3.652, "highest_filled_state_shares": {"O": 0.95, "Si": 0.0, "Hf": 0.05, "Ga": 0.0, "W": 0.0}, "lowest_empty_state_shares": {"O": 0.4, "Si": 0.02, "Hf": 0.01, "Ga": 0.02, "W": 0.55}, "threshold_shift_V": 0.237, "largest_force_left_eV_per_angstrom": 0.07, "dopants": {"Ga": {"effective_coordination_number": 4.16, "oxygen_bond_angstrom": 1.881, "share_of_its_oxygens_on_Si": 0.35, "share_of_its_oxygens_on_Hf": 0.4}, "W": {"effective_coordination_number": 4.17, "oxygen_bond_angstrom": 1.805, "share_of_its_oxygens_on_Si": 0.33, "share_of_its_oxygens_on_Hf": 0.11}}, "Si_O_Si_bridges": 43, "oxygens_on_one_Si": 10, "O_O_bonds": 0}, "structure_from_the_learned_potentials": {"cell_angstrom": [10.5, 10.5, 29.0], "elements": "O O O O O O Si Si Si O O O Si O Si Si Si Si O O O O O Si O O O Si O O Si O O O Si O O O Si O O Si O O O O O Si Si O Si O O O O O Si O O Si O Si O Si Si Si O O Si O O O O Hf Hf O Hf Hf O O Hf O O O Hf O O O O O O O Hf O Hf O O O O O Hf Hf O O O Hf Hf Hf O Hf O Hf O O O Hf O Hf O O O O O Hf O O O O O Hf O O Hf O Hf O O O Hf O O Hf Hf O O O O Ga O Ga O O Ga O O Ga O W W O Ga Ga O O O O O", "tags": "11001100000011010001100001110101101101101100000100001011100001010101011112222112122221212122212121222122211211112112121221211112221211111111221211111111111111111111111", "positions_angstrom": [[8.242, 7.547, 11.986], [6.308, 1.496, 16.342], [2.245, 6.961, 5.868], [9.739, 0.756, 5.081], [0.759, 1.236, 11.002], [7.366, 9.852, 9.766], [4.377, 3.445, 6.649], [8.325, 4.834, 6.429], [2.793, 5.748, 6.796], [3.972, 4.904, 6.017], [1.731, 2.239, 8.719], [9.006, 8.667, 5.409], [5.336, 9.872, 12.057], [5.582, 8.226, 12.172], [6.05, 4.673, 8.657], [7.894, 0.098, 11.121], [5.438, 9.182, 6.485], [8.047, 7.608, 6.206], [8.058, 1.578, 6.852], [2.876, 2.656, 11.15], [3.398, 7.451, 10.595], [2.16, 9.079, 7.618], [0.265, 2.458, 6.658], [9.608, 6.411, 8.44], [4.755, 3.789, 8.209], [7.088, 3.927, 9.617], [5.348, 6.403, 14.18], [0.435, 10.194, 11.124], [3.973, 8.956, 5.81], [9.787, 5.523, 12.419], [6.451, 1.424, 6.729], [7.694, 1.624, 10.655], [3.861, 4.525, 12.855], [10.213, 9.863, 7.288], [9.542, 6.747, 11.412], [0.366, 3.643, 10.898], [1.187, 9.284, 5.211], [5.551, 6.094, 9.286], [4.02, 3.77, 11.432], [9.506, 5.06, 7.542], [9.226, 6.114, 9.962], [9.834, 3.902, 12.163], [5.422, 9.258, 8.128], [1.712, 4.614, 7.268], [3.032, 2.526, 6.535], [6.487, 8.022, 6.079], [5.645, 2.652, 6.017], [3.949, 6.297, 9.602], [9.346, 2.083, 5.992], [3.34, 6.514, 8.108], [2.411, 8.58, 6.082], [6.914, 4.845, 7.276], [6.851, 10.392, 12.362], [8.411, 7.38, 7.815], [0.648, 9.55, 9.689], [9.373, 10.11, 11.546], [1.465, 2.51, 10.358], [0.404, 7.352, 8.211], [8.251, 6.157, 5.492], [1.647, 2.975, 7.29], [6.047, 0.08, 5.926], [4.51, 4.958, 14.278], [5.942, 1.275, 8.262], [7.077, 3.076, 10.973], [10.173, 9.781, 5.667], [5.92, 10.37, 9.173], [8.738, 3.546, 5.508], [4.972, 10.364, 10.525], [0.667, 8.96, 8.232], [5.496, 3.046, 11.419], [2.5, 7.752, 13.694], [4.224, 10.272, 13.139], [5.554, 3.832, 14.748], [2.059, 4.356, 22.387], [9.056, 4.35, 22.393], [0.307, 0.214, 22.095], [0.312, 6.939, 23.488], [7.091, 7.178, 16.109], [5.642, 9.369, 20.326], [7.31, 5.465, 22.108], [1.903, 5.436, 18.516], [7.31, 0.216, 22.102], [5.561, 5.795, 23.919], [0.291, 2.936, 21.904], [3.808, 1.686, 23.488], [3.776, 4.426, 18.384], [2.057, 0.546, 23.905], [5.165, 7.115, 19.325], [5.556, 2.984, 23.872], [2.402, 7.117, 19.477], [2.067, 8.239, 23.851], [3.826, 8.188, 21.9], [0.303, 1.687, 23.487], [7.444, 0.432, 18.576], [3.817, 6.941, 23.487], [4.337, 9.623, 17.931], [9.063, 8.236, 23.865], [6.175, 5.518, 16.809], [2.063, 5.799, 23.911], [2.05, 2.986, 23.854], [5.562, 9.601, 22.383], [9.02, 4.976, 18.33], [9.059, 0.541, 23.913], [3.811, 0.216, 22.093], [5.567, 8.237, 23.863], [7.143, 8.076, 19.767], [7.325, 2.192, 19.768], [5.562, 4.35, 22.396], [1.676, 6.829, 16.888], [3.838, 8.689, 19.602], [0.376, 3.975, 18.135], [5.673, 5.323, 18.779], [5.553, 0.541, 23.911], [5.536, 4.152, 20.354], [7.558, 6.13, 19.321], [7.306, 1.687, 23.495], [9.422, 1.4, 19.702], [9.058, 9.6, 22.386], [1.607, 9.598, 12.114], [9.065, 5.794, 23.917], [3.816, 2.937, 21.906], [9.709, 8.84, 15.438], [3.814, 5.463, 22.103], [3.792, 2.843, 19.812], [7.218, 8.486, 17.817], [9.029, 9.062, 20.153], [10.477, 8.934, 18.044], [9.049, 2.984, 23.871], [7.304, 2.934, 21.91], [2.06, 9.605, 22.38], [0.188, 6.317, 14.958], [0.308, 5.462, 22.102], [6.069, 10.158, 17.133], [2.029, 9.463, 20.267], [0.541, 8.108, 19.798], [9.071, 3.954, 20.166], [10.491, 6.279, 19.113], [7.21, 3.594, 18.274], [6.779, 3.377, 16.202], [8.638, 4.092, 16.055], [0.306, 8.187, 21.902], [7.314, 6.941, 23.494], [0.432, 2.744, 19.796], [7.316, 8.185, 21.905], [3.267, 5.211, 15.265], [3.587, 4.89, 10.338], [6.248, 8.882, 15.572], [9.489, 4.987, 14.637], [9.864, 0.806, 16.967], [2.11, 7.723, 11.812], [10.199, 3.535, 13.69], [1.625, 10.434, 15.003], [9.244, 10.375, 18.594], [8.242, 3.608, 11.963], [8.881, 6.581, 16.971], [2.631, 9.673, 13.697], [6.39, 5.557, 11.87], [10.315, 0.034, 15.407], [6.671, 6.896, 12.846], [1.978, 4.27, 20.282], [10.422, 7.519, 16.629], [2.013, 6.465, 15.037], [0.405, 7.531, 11.336], [9.434, 0.817, 14.184], [5.395, 1.711, 19.591], [2.15, 1.796, 19.477], [7.873, 6.39, 14.34]]}, "structure_after_r2SCAN": {"cell_angstrom": [10.5, 10.5, 29.0], "elements": "O O O O O O Si Si Si O O O Si O Si Si Si Si O O O O O Si O O O Si O O Si O O O Si O O O Si O O Si O O O O O Si Si O Si O O O O O Si O O Si O Si O Si Si Si O O Si O O O O Hf Hf O Hf Hf O O Hf O O O Hf O O O O O O O Hf O Hf O O O O O Hf Hf O O O Hf Hf Hf O Hf O Hf O O O Hf O Hf O O O O O Hf O O O O O Hf O O Hf O Hf O O O Hf O O Hf Hf O O O O Ga O Ga O O Ga O O Ga O W W O Ga Ga O O O O O", "tags": "11001100000011010001100001110101101101101100000100001011100001010101011112222112122221212122212121222122211211112112121221211112221211111111221211111111111111111111111", "positions_angstrom": [[8.349, 7.614, 11.979], [6.564, 1.494, 16.242], [2.245, 6.961, 5.868], [9.739, 0.756, 5.081], [0.821, 1.259, 11.015], [7.395, 9.833, 9.731], [4.377, 3.445, 6.649], [8.325, 4.834, 6.429], [2.793, 5.748, 6.796], [3.972, 4.904, 6.017], [1.731, 2.239, 8.719], [9.006, 8.667, 5.409], [5.433, 9.908, 12.036], [5.689, 8.269, 12.151], [6.05, 4.673, 8.657], [7.958, 0.115, 11.052], [5.438, 9.182, 6.485], [8.047, 7.608, 6.206], [8.058, 1.578, 6.852], [2.944, 2.655, 11.117], [3.477, 7.484, 10.573], [2.16, 9.079, 7.618], [0.265, 2.458, 6.658], [9.608, 6.411, 8.44], [4.755, 3.789, 8.209], [7.124, 3.96, 9.607], [5.439, 6.383, 14.096], [0.495, 10.218, 11.117], [3.973, 8.956, 5.81], [9.759, 5.489, 12.404], [6.451, 1.424, 6.729], [7.759, 1.625, 10.528], [3.955, 4.489, 12.842], [10.213, 9.863, 7.288], [9.604, 6.752, 11.412], [0.429, 3.672, 10.835], [1.187, 9.284, 5.211], [5.579, 6.11, 9.258], [4.092, 3.762, 11.406], [9.506, 5.06, 7.542], [9.264, 6.12, 9.969], [9.906, 3.868, 12.111], [5.422, 9.258, 8.128], [1.712, 4.614, 7.268], [3.032, 2.526, 6.535], [6.487, 8.022, 6.079], [5.645, 2.652, 6.017], [3.988, 6.313, 9.587], [9.346, 2.083, 5.992], [3.34, 6.514, 8.108], [2.411, 8.58, 6.082], [6.914, 4.845, 7.276], [6.936, 10.463, 12.317], [8.411, 7.38, 7.815], [0.694, 9.539, 9.696], [9.428, 10.133, 11.496], [1.522, 2.521, 10.345], [0.404, 7.352, 8.211], [8.251, 6.157, 5.492], [1.647, 2.975, 7.29], [6.047, 0.08, 5.926], [4.658, 4.923, 14.238], [5.942, 1.275, 8.262], [7.147, 3.06, 10.928], [10.173, 9.781, 5.667], [5.944, 10.368, 9.158], [8.738, 3.546, 5.508], [5.02, 10.387, 10.518], [0.667, 8.96, 8.232], [5.57, 3.04, 11.388], [2.671, 7.776, 13.647], [4.332, 10.324, 13.12], [5.735, 3.821, 14.676], [2.337, 4.257, 22.266], [9.334, 4.25, 22.273], [0.585, 0.115, 21.975], [0.591, 6.84, 23.368], [7.345, 7.194, 16.074], [5.919, 9.311, 20.211], [7.588, 5.366, 21.988], [2.169, 5.385, 18.384], [7.588, 0.117, 21.982], [5.84, 5.696, 23.799], [0.57, 2.837, 21.784], [4.087, 1.587, 23.368], [4.05, 4.386, 18.283], [2.335, 0.447, 23.785], [5.45, 7.058, 19.217], [5.834, 2.885, 23.752], [2.679, 7.058, 19.34], [2.346, 8.14, 23.731], [4.104, 8.089, 21.779], [0.582, 1.588, 23.367], [7.701, 0.436, 18.487], [4.095, 6.842, 23.367], [4.595, 9.56, 17.824], [9.341, 8.137, 23.745], [6.42, 5.511, 16.706], [2.341, 5.7, 23.791], [2.329, 2.887, 23.734], [5.841, 9.502, 22.263], [9.296, 4.943, 18.206], [9.337, 0.442, 23.792], [4.09, 0.117, 21.973], [5.845, 8.138, 23.742], [7.41, 8.01, 19.665], [7.575, 2.188, 19.646], [5.84, 4.251, 22.275], [1.881, 6.827, 16.794], [4.114, 8.623, 19.488], [0.644, 3.935, 18.003], [5.946, 5.266, 18.666], [5.832, 0.442, 23.79], [5.849, 4.055, 20.23], [7.83, 6.083, 19.204], [7.584, 1.588, 23.375], [9.69, 1.355, 19.613], [9.336, 9.501, 22.266], [1.656, 9.604, 12.114], [9.344, 5.695, 23.796], [4.095, 2.838, 21.786], [9.851, 8.845, 15.351], [4.092, 5.364, 21.983], [4.052, 2.786, 19.677], [7.52, 8.521, 17.742], [9.302, 9.01, 20.053], [10.732, 8.927, 17.937], [9.328, 2.885, 23.75], [7.583, 2.835, 21.79], [2.339, 9.506, 22.259], [0.407, 6.347, 14.826], [0.587, 5.363, 21.982], [6.319, 10.167, 17.056], [2.307, 9.394, 20.151], [0.82, 8.058, 19.675], [9.328, 3.894, 20.037], [10.768, 6.225, 19.022], [7.474, 3.575, 18.132], [7.038, 3.371, 16.068], [8.885, 4.125, 15.94], [0.585, 8.088, 21.782], [7.593, 6.842, 23.374], [0.699, 2.695, 19.667], [7.594, 8.086, 21.784], [3.433, 5.169, 15.258], [3.647, 4.909, 10.345], [6.474, 8.871, 15.508], [9.707, 5.021, 14.51], [10.017, 0.821, 16.875], [2.199, 7.748, 11.792], [10.387, 3.521, 13.604], [1.795, 10.438, 15.0], [9.48, 10.336, 18.509], [8.323, 3.512, 11.951], [9.146, 6.576, 16.892], [2.756, 9.696, 13.656], [6.544, 5.598, 11.811], [10.479, 0.038, 15.329], [6.774, 6.927, 12.821], [2.242, 4.212, 20.159], [10.649, 7.542, 16.506], [2.232, 6.467, 14.963], [0.511, 7.45, 11.354], [9.659, 0.825, 14.068], [5.643, 1.67, 19.402], [2.408, 1.752, 19.335], [8.0, 6.423, 14.282]]}, "run_times": ["melt and quench of 2 cells with the learned potential PET-MAD, 64 runs (167 atoms): 2,090 to 6,713 s each on 4 vCPUs (AMD EPYC, Intel Xeon).", "r²SCAN relaxation, 127 runs (167 atoms): 114 to 1,337 s each on 16 vCPUs (AMD EPYC, Intel Xeon).", "HSE06 single point, 4 runs (167 atoms): 432 to 1,443 s each on 16 vCPUs (AMD EPYC, Intel Xeon)."]}